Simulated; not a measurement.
{"formula": "Ca2CuO3", "space_group": "Immm", "property": "the elastic constants, and the bulk, shear and Young's moduli", "method": {"name": "small strains, starting from the crystal as relaxed in vdW-DF3-opt2", "program": "VASP 6.6.1", "run_in": "vdW-DF3-opt2", "as_run": ["VASP strained the relaxed crystal, in vdW-DF3-opt2."], "by_quantity": ["bulk modulus: vdW-DF3-opt2, Hill's mean"], "in_general": "The cell is strained slightly along each independent direction, its atoms are relaxed, and the elastic constants are read from the stresses, in the ground state's own method and magnetic order. The moduli are Hill's means for a dense polycrystal at 0 K. They say how a perfect crystal gives at first, and nothing of when it yields or breaks. Our DFT code, VASP or ABINIT gives the forces and stresses, and our own scripts fit the constants to them. Outside our DFT code they also relax the atoms, and they correct VASP's stress for its cutoff."}, "notes": ["VASP strained the relaxed crystal, in vdW-DF3-opt2."], "values": {"bulk_modulus_in_GPa": 121, "shear_modulus_in_GPa": 68, "Young's_modulus_in_GPa": 172}, "structure": {"cell": {"a": 3.234, "b": 3.795, "c": 12.089}, "sites": [["Ca", "4i", 0, 0, 0.3508], ["Cu", "2a", 0, 0, 0], ["O", "2d", 0.5, 0, 0.5], ["O", "4i", 0, 0, 0.161]], "relaxed_in": "vdW-DF3-opt2", "starting_structure": "a measured one from the Crystallography Open Database"}, "notes_on_the_results": {"notes": ["Elastic constants in GPa (atoms relaxed under strains of about 1%, x along a and y in the plane of a and b, averaged over magnetic domains): C₁₁ = 187, C₁₂ = 36.1, C₁₃ = 48.9, C₂₂ = 267, C₂₃ = 119, C₃₃ = 274, C₄₄ = 104, C₅₅ = 46.8, C₆₆ = 40.4.", "A polycrystal, by Hill's mean: bulk modulus 121 GPa, shear modulus 67.9 GPa, Young's modulus 172 GPa, Poisson's ratio 0.26."]}, "run_times": {"this_calculation": ["The learned potential PET-OMat, finite-difference Hessian to precondition DFT's relaxation, 9 runs (12 atoms): 11 to 13 s each on 4 vCPUs (AMD EPYC), summing to 1.9 min.", "VASP, vdW-DF3-opt2 relaxation in a fixed cell for the elastic constants, 9 runs (12 atoms, 12×12×12 k-mesh, spin-polarised): from 59 min (2 steps) to 2.5 h (3 steps) on 16 vCPUs, summing to 15 h.", "Together these used 241 vCPU-hours."]}}